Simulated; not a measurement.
{"material": "amorphous Zr₀.₇Mg₀.₃O₁.₇ on GaN", "family": "amorphous insulators on GaN and silicon carbide", "design": {"channel": "GaN", "host": "Zr", "guest": "Mg", "share": 0.3, "nitrogen": 0}, "what": "one periodic stack of amorphous Zr₀.₇Mg₀.₃O₁.₇ and GaN(0001), with two interfaces", "formula": "Ga120Mg12Zr28H18N120O77", "method": "Quenched from the melt with the learned potential PET-MAD, and partly relaxed in r²SCAN with the channel's inner planes held. The barriers use this stack's line-up, HSE06 edges for the channel, and dielectric-dependent PBE0 edges for the vibrating glass. The channel is two mirrored halves, whose backs are capped with hydrogen and face each other across a gap.", "check_against_measurements": {"summary": "Barriers for holes were compared with 18 photoemission values from three groups, mostly of simple oxides on GaN. A change of insulator within one group's values was 0.63 eV off, against 1.03 eV for predicting no change, but among the metal oxides alone it was hardly better than predicting no change. Barriers for electrons failed the same check (1.6 eV off, no better than no change), and oxynitrides, the interface's own dipole and the other properties are unchecked.", "properties": {"barrier for holes": {"bar": "missed, with an error in a change of 0.63 eV, where 0.5 was allowed and predicting no change gives 1.03", "least_change_taken_as_resolved": "0.65 eV"}}, "failed": {"barrier for electrons": "an error in a change of 1.63 eV, against a bar of 0.50 and 1.60 for predicting no change"}}, "caveats": ["The hybrid's gaps of these glasses can miss those of real films by about 2 eV either way. Silica's is 9.9 eV against a measured 8.9 (Afanas'ev and Stesmans, 2000), and MgO's barriers on GaN are 2.3 eV for holes and 0.1 for electrons, against a measured 1.2 and 2.8 (Supardan and colleagues, 2019)."], "caution": "Some of these results are doubtful; see the notes after them.", "against_photoemission": "This very pair wasn't compared. In the check's ZrO₂ on GaN, the insulator's conduction edge over the channel's valence edge is 0.32 eV below one group's measured value, and the barrier for holes is 0.75 eV above one group's measured value. This design may miss by another amount.", "quench_ps": 13.8, "barriers_ev": {"electrons": 2.596, "holes": -0.031}, "r2scan_gap_at_one_k_point_ev": 1.387, "largest_force_left_ev_angstrom": 0.044, "structure_from_learned_potential": {"lattice_angstrom": [[9.567, 5.524, 0.0], [-9.567, 5.524, 0.0], [0.0, 0.0, 45.413]], "sites_fractional": [["Ga", 0.0013, 0.5008, 0.6173], ["Ga", 0.168, 0.8334, 0.6178], ["Ga", 0.0026, 0.9998, 0.6176], ["Ga", 0.1693, 0.3315, 0.6178], ["Ga", 0.3338, 0.6643, 0.618], ["Ga", 0.3358, 0.1656, 0.6182], ["Ga", 0.504, 0.5022, 0.6191], ["Ga", 0.6682, 0.8321, 0.6181], ["Ga", 0.5067, 0.0011, 0.6188], ["Ga", 0.6682, 0.3343, 0.6193], ["Ga", 0.8317, 0.6643, 0.6162], ["Ga", 0.8349, 0.1681, 0.6196], ["N", 0.169, 0.6676, 0.6037], ["N", 0.3376, 0.9987, 0.6046], ["N", 0.1697, 0.1662, 0.6036], ["N", 0.3348, 0.4981, 0.6039], ["N", 0.5013, 0.8331, 0.6043], ["N", 0.5013, 0.3338, 0.6048], ["N", 0.6669, 0.6669, 0.6031], ["N", 0.8349, 0.0018, 0.6045], ["N", 0.6696, 0.1673, 0.6045], ["N", 0.8334, 0.4979, 0.6033], ["N", 0.0014, 0.8327, 0.6037], ["N", 0.0017, 0.3324, 0.6047], ["Ga", 0.1674, 0.6669, 0.5607], ["Ga", 0.3341, 0.9997, 0.561], ["Ga", 0.1671, 0.1667, 0.5607], ["Ga", 0.334, 0.4997, 0.5609], ["Ga", 0.5003, 0.8336, 0.561], ["Ga", 0.5002, 0.3334, 0.5613], ["Ga", 0.6661, 0.6664, 0.5605], ["Ga", 0.8333, 0.0005, 0.5612], ["Ga", 0.6673, 0.1669, 0.5612], ["Ga", 0.833, 0.4991, 0.5606], ["Ga", 0.0002, 0.8334, 0.5606], ["Ga", 0.0001, 0.3328, 0.5611], ["N", 0.0, 0.5, 0.5465], ["N", 0.1667, 0.8333, 0.5465], ["N", 0.0, 0.0, 0.5465], ["N", 0.1667, 0.3333, 0.5465], ["N", 0.3333, 0.6667, 0.5465], ["N", 0.3333, 0.1667, 0.5465], ["N", 0.5, 0.5, 0.5465], ["N", 0.6667, 0.8333, 0.5465], ["N", 0.5, 0.0, 0.5465], ["N", 0.6667, 0.3333, 0.5465], ["N", 0.8333, 0.6667, 0.5465], ["N", 0.8333, 0.1667, 0.5465], ["Ga", 0.0, 0.5, 0.5035], ["Ga", 0.1667, 0.8333, 0.5035], ["Ga", 0.0, 0.0, 0.5035], ["Ga", 0.1667, 0.3333, 0.5035], ["Ga", 0.3333, 0.6667, 0.5035], ["Ga", 0.3333, 0.1667, 0.5035], ["Ga", 0.5, 0.5, 0.5035], ["Ga", 0.6667, 0.8333, 0.5035], ["Ga", 0.5, 0.0, 0.5035], ["Ga", 0.6667, 0.3333, 0.5035], ["Ga", 0.8333, 0.6667, 0.5035], ["Ga", 0.8333, 0.1667, 0.5035], ["N", 0.1667, 0.6667, 0.4894], ["N", 0.3333, 1.0, 0.4894], ["N", 0.1667, 0.1667, 0.4894], ["N", 0.3333, 0.5, 0.4894], ["N", 0.5, 0.8333, 0.4894], ["N", 0.5, 0.3333, 0.4894], ["N", 0.6667, 0.6667, 0.4894], ["N", 0.8333, 1.0, 0.4894], ["N", 0.6667, 0.1667, 0.4894], ["N", 0.8333, 0.5, 0.4894], ["N", 0.0, 0.8333, 0.4894], ["N", 1.0, 0.3333, 0.4894], ["Ga", 0.1667, 0.6667, 0.4463], ["Ga", 0.3333, 1.0, 0.4463], ["Ga", 0.1667, 0.1667, 0.4463], ["Ga", 0.3333, 0.5, 0.4463], ["Ga", 0.5, 0.8333, 0.4463], ["Ga", 0.5, 0.3333, 0.4463], ["Ga", 0.6667, 0.6667, 0.4463], ["Ga", 0.8333, 1.0, 0.4463], ["Ga", 0.6667, 0.1667, 0.4463], ["Ga", 0.8333, 0.5, 0.4463], ["Ga", 0.0, 0.8333, 0.4463], ["Ga", 1.0, 0.3333, 0.4463], ["N", 0.0, 0.5, 0.4322], ["N", 0.1667, 0.8333, 0.4322], ["N", 0.0, 0.0, 0.4322], ["N", 0.1667, 0.3333, 0.4322], ["N", 0.3333, 0.6667, 0.4322], ["N", 0.3333, 0.1667, 0.4322], ["N", 0.5, 0.5, 0.4322], ["N", 0.6667, 0.8333, 0.4322], ["N", 0.5, 0.0, 0.4322], ["N", 0.6667, 0.3333, 0.4322], ["N", 0.8333, 0.6667, 0.4322], ["N", 0.8333, 0.1667, 0.4322], ["Ga", 0.0, 0.5, 0.3891], ["Ga", 0.1667, 0.8333, 0.3891], ["Ga", 0.0, 0.0, 0.3891], ["Ga", 0.1667, 0.3333, 0.3891], ["Ga", 0.3333, 0.6667, 0.3891], ["Ga", 0.3333, 0.1667, 0.3891], ["Ga", 0.5, 0.5, 0.3891], ["Ga", 0.6667, 0.8333, 0.3891], ["Ga", 0.5, 0.0, 0.3891], ["Ga", 0.6667, 0.3333, 0.3891], ["Ga", 0.8333, 0.6667, 0.3891], ["Ga", 0.8333, 0.1667, 0.3891], ["N", 0.1667, 0.6667, 0.375], ["N", 0.3333, 1.0, 0.375], ["N", 0.1667, 0.1667, 0.375], ["N", 0.3333, 0.5, 0.375], ["N", 0.5, 0.8333, 0.375], ["N", 0.5, 0.3333, 0.375], ["N", 0.6667, 0.6667, 0.375], ["N", 0.8333, 1.0, 0.375], ["N", 0.6667, 0.1667, 0.375], ["N", 0.8333, 0.5, 0.375], ["N", 0.0, 0.8333, 0.375], ["N", 1.0, 0.3333, 0.375], ["H", 0.3333, 1.0, 0.3525], ["H", 0.1667, 0.1667, 0.3525], ["H", 0.3333, 0.5, 0.3525], ["H", 0.5, 0.8333, 0.3525], ["H", 0.6667, 0.6667, 0.3525], ["H", 0.6667, 0.1667, 0.3525], ["H", 0.8333, 0.5, 0.3525], ["H", 0.0, 0.8333, 0.3525], ["H", 1.0, 0.3333, 0.3525], ["Ga", 0.0018, 0.4976, 0.9988], ["Ga", 0.1662, 0.8353, 0.9974], ["Ga", 0.0002, 0.9975, 0.0076], ["Ga", 0.1632, 0.3288, 0.002], ["Ga", 0.3323, 0.6668, 0.0074], ["Ga", 0.3346, 0.1633, 0.9984], ["Ga", 0.4998, 0.5024, 0.9978], ["Ga", 0.6644, 0.8304, 0.0004], ["Ga", 0.4987, 0.0003, 0.998], ["Ga", 0.6684, 0.3343, 0.0065], ["Ga", 0.8313, 0.6697, 0.9968], ["Ga", 0.836, 0.1664, 0.0004], ["N", 0.1646, 0.6668, 0.0138], ["N", 0.334, 0.9995, 0.0135], ["N", 0.17, 0.1639, 0.015], ["N", 0.3326, 0.4984, 0.0143], ["N", 0.4992, 0.8354, 0.0145], ["N", 0.4999, 0.3351, 0.0133], ["N", 0.664, 0.6638, 0.0138], ["N", 0.832, 0.9978, 0.0148], ["N", 0.6679, 0.1659, 0.014], ["N", 0.8361, 0.5035, 0.0127], ["N", 0.9972, 0.8292, 0.0147], ["N", 0.9991, 0.3319, 0.0154], ["Ga", 0.1646, 0.6669, 0.0575], ["Ga", 0.3333, 0.9997, 0.0564], ["Ga", 0.1688, 0.1672, 0.0582], ["Ga", 0.3339, 0.4988, 0.058], ["Ga", 0.5012, 0.8352, 0.0579], ["Ga", 0.4988, 0.3338, 0.0574], ["Ga", 0.6667, 0.666, 0.0566], ["Ga", 0.8321, 0.9996, 0.0582], ["Ga", 0.6665, 0.165, 0.0577], ["Ga", 0.8355, 0.5026, 0.0571], ["Ga", 0.9997, 0.8311, 0.0577], ["Ga", 0.9994, 0.3332, 0.0576], ["N", 0.0, 0.5, 0.0713], ["N", 0.1667, 0.8333, 0.0713], ["N", 0.0, 0.0, 0.0713], ["N", 0.1667, 0.3333, 0.0713], ["N", 0.3333, 0.6667, 0.0713], ["N", 0.3333, 0.1667, 0.0713], ["N", 0.5, 0.5, 0.0713], ["N", 0.6667, 0.8333, 0.0713], ["N", 0.5, 0.0, 0.0713], ["N", 0.6667, 0.3333, 0.0713], ["N", 0.8333, 0.6667, 0.0713], ["N", 0.8333, 0.1667, 0.0713], ["Ga", 0.0, 0.5, 0.1144], ["Ga", 0.1667, 0.8333, 0.1144], ["Ga", 0.0, 0.0, 0.1144], ["Ga", 0.1667, 0.3333, 0.1144], ["Ga", 0.3333, 0.6667, 0.1144], ["Ga", 0.3333, 0.1667, 0.1144], ["Ga", 0.5, 0.5, 0.1144], ["Ga", 0.6667, 0.8333, 0.1144], ["Ga", 0.5, 0.0, 0.1144], ["Ga", 0.6667, 0.3333, 0.1144], ["Ga", 0.8333, 0.6667, 0.1144], ["Ga", 0.8333, 0.1667, 0.1144], ["N", 0.1667, 0.6667, 0.1285], ["N", 0.3333, 1.0, 0.1285], ["N", 0.1667, 0.1667, 0.1285], ["N", 0.3333, 0.5, 0.1285], ["N", 0.5, 0.8333, 0.1285], ["N", 0.5, 0.3333, 0.1285], ["N", 0.6667, 0.6667, 0.1285], ["N", 0.8333, 1.0, 0.1285], ["N", 0.6667, 0.1667, 0.1285], ["N", 0.8333, 0.5, 0.1285], ["N", 0.0, 0.8333, 0.1285], ["N", 1.0, 0.3333, 0.1285], ["Ga", 0.1667, 0.6667, 0.1716], ["Ga", 0.3333, 1.0, 0.1716], ["Ga", 0.1667, 0.1667, 0.1716], ["Ga", 0.3333, 0.5, 0.1716], ["Ga", 0.5, 0.8333, 0.1716], ["Ga", 0.5, 0.3333, 0.1716], ["Ga", 0.6667, 0.6667, 0.1716], ["Ga", 0.8333, 1.0, 0.1716], ["Ga", 0.6667, 0.1667, 0.1716], ["Ga", 0.8333, 0.5, 0.1716], ["Ga", 0.0, 0.8333, 0.1716], ["Ga", 1.0, 0.3333, 0.1716], ["N", 0.0, 0.5, 0.1857], ["N", 0.1667, 0.8333, 0.1857], ["N", 0.0, 0.0, 0.1857], ["N", 0.1667, 0.3333, 0.1857], ["N", 0.3333, 0.6667, 0.1857], ["N", 0.3333, 0.1667, 0.1857], ["N", 0.5, 0.5, 0.1857], ["N", 0.6667, 0.8333, 0.1857], ["N", 0.5, 0.0, 0.1857], ["N", 0.6667, 0.3333, 0.1857], ["N", 0.8333, 0.6667, 0.1857], ["N", 0.8333, 0.1667, 0.1857], ["Ga", 0.0, 0.5, 0.2288], ["Ga", 0.1667, 0.8333, 0.2288], ["Ga", 0.0, 0.0, 0.2288], ["Ga", 0.1667, 0.3333, 0.2288], ["Ga", 0.3333, 0.6667, 0.2288], ["Ga", 0.3333, 0.1667, 0.2288], ["Ga", 0.5, 0.5, 0.2288], ["Ga", 0.6667, 0.8333, 0.2288], ["Ga", 0.5, 0.0, 0.2288], ["Ga", 0.6667, 0.3333, 0.2288], ["Ga", 0.8333, 0.6667, 0.2288], ["Ga", 0.8333, 0.1667, 0.2288], ["N", 0.1667, 0.6667, 0.2429], ["N", 0.3333, 1.0, 0.2429], ["N", 0.1667, 0.1667, 0.2429], ["N", 0.3333, 0.5, 0.2429], ["N", 0.5, 0.8333, 0.2429], ["N", 0.5, 0.3333, 0.2429], ["N", 0.6667, 0.6667, 0.2429], ["N", 0.8333, 1.0, 0.2429], ["N", 0.6667, 0.1667, 0.2429], ["N", 0.8333, 0.5, 0.2429], ["N", 0.0, 0.8333, 0.2429], ["N", 1.0, 0.3333, 0.2429], ["H", 0.3333, 1.0, 0.2653], ["H", 0.1667, 0.1667, 0.2653], ["H", 0.3333, 0.5, 0.2653], ["H", 0.5, 0.8333, 0.2653], ["H", 0.6667, 0.6667, 0.2653], ["H", 0.6667, 0.1667, 0.2653], ["H", 0.8333, 0.5, 0.2653], ["H", 0.0, 0.8333, 0.2653], ["H", 1.0, 0.3333, 0.2653], ["O", 0.2002, 0.6877, 0.8884], ["Zr", 0.1668, 0.1545, 0.685], ["Zr", 0.084, 0.4319, 0.8115], ["Zr", 0.3895, 0.5791, 0.8345], ["Zr", 0.9966, 0.6653, 0.6803], ["O", 0.5195, 0.0029, 0.6615], ["O", 0.1809, 0.3606, 0.911], ["O", 0.1913, 0.451, 0.8529], ["O", 0.8262, 0.6559, 0.6568], ["O", 0.7247, 0.5962, 0.8392], ["O", 0.1746, 0.3288, 0.6597], ["Zr", 0.8768, 0.337, 0.7519], ["O", 0.8492, 0.1523, 0.9605], ["O", 0.809, 0.9694, 0.7892], ["Zr", 0.3766, 0.2966, 0.8008], ["Mg", 0.3043, 0.1234, 0.8705], ["Zr", 0.4652, 0.1192, 0.9255], ["O", 0.3434, 0.8287, 0.7052], ["O", 0.1512, 0.8007, 0.7637], ["Zr", 0.373, 0.8515, 0.8765], ["O", 0.4824, 0.7514, 0.8609], ["O", 0.6486, 0.828, 0.961], ["O", 0.5149, 0.5218, 0.6597], ["O", 0.5398, 0.2032, 0.868], ["O", 0.7839, 0.4205, 0.8621], ["Mg", 0.4915, 0.3268, 0.725], ["O", 0.5956, 0.3381, 0.8149], ["O", 0.481, 0.5048, 0.9572], ["O", 0.4257, 0.4132, 0.8424], ["O", 0.864, 0.3662, 0.7068], ["O", 0.4138, 0.2754, 0.9042], ["Zr", 0.5448, 0.6054, 0.7513], ["O", 0.2193, 0.0278, 0.7123], ["Zr", 0.9365, 0.7077, 0.7514], ["O", 0.7233, 0.1393, 0.7368], ["O", 0.887, 0.7299, 0.7083], ["O", 0.418, 0.1109, 0.7755], ["O", 0.0123, 0.139, 0.7103], ["O", 0.6754, 0.8377, 0.6588], ["O", 0.0884, 0.4831, 0.7657], ["Zr", 0.5899, 0.4243, 0.8656], ["O", 0.5181, 0.0176, 0.9584], ["Zr", 0.345, 0.9881, 0.6847], ["Mg", 0.7962, 0.1187, 0.8106], ["Mg", 0.6766, 0.9149, 0.8679], ["O", 0.5486, 0.6663, 0.8008], ["O", 0.8262, 0.4941, 0.7631], ["O", 0.3589, 0.1889, 0.9582], ["Zr", 0.2436, 0.6808, 0.7414], ["O", 0.6164, 0.5262, 0.7165], ["O", 0.8221, 0.6815, 0.9574], ["Zr", 0.7431, 0.2376, 0.8815], ["Zr", 0.0035, 0.3231, 0.9349], ["O", 0.505, 0.674, 0.7067], ["O", 0.7622, 0.8928, 0.7116], ["Zr", 0.3293, 0.3396, 0.9341], ["O", 0.5923, 0.0304, 0.7969], ["O", 0.2774, 0.6391, 0.8117], ["O", 0.9591, 0.4017, 0.8967], ["O", 0.797, 0.8674, 0.8467], ["Zr", 0.2232, 0.0098, 0.757], ["Zr", 0.5156, 0.1226, 0.8229], ["Mg", 0.9937, 0.7421, 0.9342], ["Zr", 0.7, 0.688, 0.6883], ["O", 0.156, 0.3011, 0.9627], ["O", 0.4921, 0.4131, 0.765], ["O", 0.3144, 0.3285, 0.7116], ["O", 0.007, 0.5111, 0.6577], ["O", 0.8382, 0.1747, 0.6621], ["O", 0.3451, 0.656, 0.6582], ["O", 0.8705, 0.1503, 0.9031], ["Zr", 0.348, 0.5069, 0.6844], ["O", 0.4113, 0.8355, 0.7596], ["O", 0.5048, 0.1555, 0.7108], ["O", 0.3172, 0.1367, 0.6588], ["O", 0.1366, 0.1304, 0.8751], ["O", 0.0087, 0.0158, 0.658], ["O", 0.1627, 0.8312, 0.6598], ["Zr", 0.7623, 0.7778, 0.8073], ["O", 0.6672, 0.3188, 0.6593], ["O", 0.731, 0.8527, 0.9073], ["O", 0.1739, 0.468, 0.7105], ["O", 0.0055, 0.5558, 0.8297], ["Mg", 0.7946, 0.7343, 0.8759], ["O", 0.8459, 0.3233, 0.7983], ["Zr", 0.808, 0.4942, 0.8102], ["O", 0.9754, 0.2372, 0.8325], ["Mg", 0.6605, 0.6747, 0.9344], ["O", 0.3204, 0.987, 0.8978], ["O", 0.2248, 0.1913, 0.7667], ["O", 0.3436, 0.5624, 0.7529], ["Mg", 0.4218, 0.8318, 0.8017], ["O", 0.0083, 0.4727, 0.9597], ["Mg", 0.8482, 0.0103, 0.6773], ["Zr", 0.6931, 0.2087, 0.6886], ["O", 0.6332, 0.565, 0.8969], ["O", 0.6696, 0.2465, 0.9219], ["O", 0.0099, 0.9314, 0.7559], ["Mg", 0.4986, 0.8194, 0.6802], ["O", 0.9807, 0.2229, 0.7613], ["O", 0.3747, 0.9184, 0.8366], ["O", 0.7484, 0.7414, 0.759], ["O", 0.247, 0.3874, 0.7983], ["Mg", 0.0165, 0.3638, 0.6815], ["Zr", 0.8773, 0.0009, 0.7468], ["Zr", 0.0057, 0.5787, 0.874], ["O", 0.149, 0.8399, 0.9592], ["Mg", 0.5383, 0.0387, 0.7554], ["O", 0.3298, 0.1351, 0.8275], ["Zr", 0.7026, 0.9875, 0.9314], ["Zr", 0.0686, 0.2525, 0.8712], ["O", 0.8961, 0.7028, 0.7975], ["Zr", 0.1898, 0.3523, 0.75], ["O", 0.5601, 0.976, 0.9018], ["O", 0.0546, 0.6461, 0.7203], ["O", 0.9445, 0.7014, 0.8932], ["O", 0.6917, 0.0924, 0.8496]]}, "structure_after_r2scan": {"lattice_angstrom": [[9.567, 5.524, 0.0], [-9.567, 5.524, 0.0], [0.0, 0.0, 45.413]], "sites_fractional": [["Ga", 0.0016, 0.5029, 0.617], ["Ga", 0.1674, 0.8345, 0.618], ["Ga", 0.0024, 0.0016, 0.6174], ["Ga", 0.1699, 0.3335, 0.6176], ["Ga", 0.3339, 0.666, 0.6178], ["Ga", 0.3349, 0.1668, 0.618], ["Ga", 0.5036, 0.5039, 0.6191], ["Ga", 0.6682, 0.8338, 0.6179], ["Ga", 0.506, 0.0028, 0.6187], ["Ga", 0.6681, 0.3363, 0.6186], ["Ga", 0.8318, 0.6662, 0.6162], ["Ga", 0.8343, 0.1699, 0.6194], ["N", 0.1693, 0.6696, 0.6035], ["N", 0.337, 0.9999, 0.6045], ["N", 0.1696, 0.1679, 0.6033], ["N", 0.3351, 0.4999, 0.6036], ["N", 0.5015, 0.8351, 0.6041], ["N", 0.5007, 0.3351, 0.6046], ["N", 0.6671, 0.6685, 0.603], ["N", 0.8348, 0.0036, 0.6043], ["N", 0.6693, 0.1687, 0.6042], ["N", 0.8338, 0.5001, 0.6031], ["N", 0.0016, 0.8346, 0.6036], ["N", 0.0019, 0.334, 0.6046], ["Ga", 0.1674, 0.6673, 0.5608], ["Ga", 0.3341, 0.9999, 0.5612], ["Ga", 0.1673, 0.1671, 0.5607], ["Ga", 0.3339, 0.4999, 0.561], ["Ga", 0.5002, 0.8338, 0.5612], ["Ga", 0.5002, 0.3339, 0.5614], ["Ga", 0.6662, 0.6668, 0.5606], ["Ga", 0.8333, 0.0008, 0.5612], ["Ga", 0.6672, 0.1669, 0.5612], ["Ga", 0.833, 0.4996, 0.5606], ["Ga", 0.0004, 0.8336, 0.5607], ["Ga", 0.0, 0.3329, 0.5612], ["N", 0.0, 0.5, 0.5465], ["N", 0.1667, 0.8333, 0.5465], ["N", 0.0, 0.0, 0.5465], ["N", 0.1667, 0.3333, 0.5465], ["N", 0.3333, 0.6667, 0.5465], ["N", 0.3333, 0.1667, 0.5465], ["N", 0.5, 0.5, 0.5465], ["N", 0.6667, 0.8333, 0.5465], ["N", 0.5, 0.0, 0.5465], ["N", 0.6667, 0.3333, 0.5465], ["N", 0.8333, 0.6667, 0.5465], ["N", 0.8333, 0.1667, 0.5465], ["Ga", 0.0, 0.5, 0.5035], ["Ga", 0.1667, 0.8333, 0.5035], ["Ga", 0.0, 0.0, 0.5035], ["Ga", 0.1667, 0.3333, 0.5035], ["Ga", 0.3333, 0.6667, 0.5035], ["Ga", 0.3333, 0.1667, 0.5035], ["Ga", 0.5, 0.5, 0.5035], ["Ga", 0.6667, 0.8333, 0.5035], ["Ga", 0.5, 0.0, 0.5035], ["Ga", 0.6667, 0.3333, 0.5035], ["Ga", 0.8333, 0.6667, 0.5035], ["Ga", 0.8333, 0.1667, 0.5035], ["N", 0.1667, 0.6667, 0.4894], ["N", 0.3333, 1.0, 0.4894], ["N", 0.1667, 0.1667, 0.4894], ["N", 0.3333, 0.5, 0.4894], ["N", 0.5, 0.8333, 0.4894], ["N", 0.5, 0.3333, 0.4894], ["N", 0.6667, 0.6667, 0.4894], ["N", 0.8333, 1.0, 0.4894], ["N", 0.6667, 0.1667, 0.4894], ["N", 0.8333, 0.5, 0.4894], ["N", 0.0, 0.8333, 0.4894], ["N", 1.0, 0.3333, 0.4894], ["Ga", 0.1667, 0.6667, 0.4463], ["Ga", 0.3333, 1.0, 0.4463], ["Ga", 0.1667, 0.1667, 0.4463], ["Ga", 0.3333, 0.5, 0.4463], ["Ga", 0.5, 0.8333, 0.4463], ["Ga", 0.5, 0.3333, 0.4463], ["Ga", 0.6667, 0.6667, 0.4463], ["Ga", 0.8333, 1.0, 0.4463], ["Ga", 0.6667, 0.1667, 0.4463], ["Ga", 0.8333, 0.5, 0.4463], ["Ga", 0.0, 0.8333, 0.4463], ["Ga", 1.0, 0.3333, 0.4463], ["N", 0.0, 0.5, 0.4322], ["N", 0.1667, 0.8333, 0.4322], ["N", 0.0, 0.0, 0.4322], ["N", 0.1667, 0.3333, 0.4322], ["N", 0.3333, 0.6667, 0.4322], ["N", 0.3333, 0.1667, 0.4322], ["N", 0.5, 0.5, 0.4322], ["N", 0.6667, 0.8333, 0.4322], ["N", 0.5, 0.0, 0.4322], ["N", 0.6667, 0.3333, 0.4322], ["N", 0.8333, 0.6667, 0.4322], ["N", 0.8333, 0.1667, 0.4322], ["Ga", 0.0, 0.5, 0.3891], ["Ga", 0.1667, 0.8333, 0.3891], ["Ga", 0.0, 0.0, 0.3891], ["Ga", 0.1667, 0.3333, 0.3891], ["Ga", 0.3333, 0.6667, 0.3891], ["Ga", 0.3333, 0.1667, 0.3891], ["Ga", 0.5, 0.5, 0.3891], ["Ga", 0.6667, 0.8333, 0.3891], ["Ga", 0.5, 0.0, 0.3891], ["Ga", 0.6667, 0.3333, 0.3891], ["Ga", 0.8333, 0.6667, 0.3891], ["Ga", 0.8333, 0.1667, 0.3891], ["N", 0.1667, 0.6667, 0.375], ["N", 0.3333, 1.0, 0.375], ["N", 0.1667, 0.1667, 0.375], ["N", 0.3333, 0.5, 0.375], ["N", 0.5, 0.8333, 0.375], ["N", 0.5, 0.3333, 0.375], ["N", 0.6667, 0.6667, 0.375], ["N", 0.8333, 1.0, 0.375], ["N", 0.6667, 0.1667, 0.375], ["N", 0.8333, 0.5, 0.375], ["N", 0.0, 0.8333, 0.375], ["N", 1.0, 0.3333, 0.375], ["H", 0.3333, 1.0, 0.3525], ["H", 0.1667, 0.1667, 0.3525], ["H", 0.3333, 0.5, 0.3525], ["H", 0.5, 0.8333, 0.3525], ["H", 0.6667, 0.6667, 0.3525], ["H", 0.6667, 0.1667, 0.3525], ["H", 0.8333, 0.5, 0.3525], ["H", 0.0, 0.8333, 0.3525], ["H", 1.0, 0.3333, 0.3525], ["Ga", 1.0, 0.4967, 0.9979], ["Ga", 0.1642, 0.8346, 0.9966], ["Ga", 0.9992, 0.9977, 0.0067], ["Ga", 0.1612, 0.328, 0.0012], ["Ga", 0.3314, 0.6667, 0.0065], ["Ga", 0.3332, 0.1631, 0.9976], ["Ga", 0.4983, 0.5024, 0.9972], ["Ga", 0.6628, 0.8303, 0.9998], ["Ga", 0.4968, 0.9997, 0.997], ["Ga", 0.667, 0.3338, 0.0054], ["Ga", 0.8293, 0.6696, 0.9963], ["Ga", 0.8344, 0.1658, 0.9998], ["N", 0.1634, 0.6661, 0.0134], ["N", 0.3325, 0.9992, 0.0132], ["N", 0.1689, 0.1638, 0.0147], ["N", 0.331, 0.4979, 0.014], ["N", 0.4979, 0.8354, 0.0143], ["N", 0.4988, 0.3349, 0.013], ["N", 0.6625, 0.6637, 0.0137], ["N", 0.831, 0.9976, 0.0147], ["N", 0.6662, 0.1656, 0.0137], ["N", 0.8347, 0.5032, 0.0125], ["N", 0.9958, 0.8294, 0.0144], ["N", 0.9976, 0.3315, 0.0151], ["Ga", 0.1647, 0.6669, 0.057], ["Ga", 0.3331, 0.9997, 0.0559], ["Ga", 0.1684, 0.167, 0.0578], ["Ga", 0.3337, 0.4989, 0.0575], ["Ga", 0.501, 0.8354, 0.0575], ["Ga", 0.4985, 0.3337, 0.0569], ["Ga", 0.6665, 0.6659, 0.0563], ["Ga", 0.8321, 0.9997, 0.0578], ["Ga", 0.6663, 0.1652, 0.0572], ["Ga", 0.8351, 0.5023, 0.0566], ["Ga", 0.9994, 0.8311, 0.0572], ["Ga", 0.9994, 0.3334, 0.0572], ["N", 0.0, 0.5, 0.0713], ["N", 0.1667, 0.8333, 0.0713], ["N", 0.0, 0.0, 0.0713], ["N", 0.1667, 0.3333, 0.0713], ["N", 0.3333, 0.6667, 0.0713], ["N", 0.3333, 0.1667, 0.0713], ["N", 0.5, 0.5, 0.0713], ["N", 0.6667, 0.8333, 0.0713], ["N", 0.5, 0.0, 0.0713], ["N", 0.6667, 0.3333, 0.0713], ["N", 0.8333, 0.6667, 0.0713], ["N", 0.8333, 0.1667, 0.0713], ["Ga", 0.0, 0.5, 0.1144], ["Ga", 0.1667, 0.8333, 0.1144], ["Ga", 0.0, 0.0, 0.1144], ["Ga", 0.1667, 0.3333, 0.1144], ["Ga", 0.3333, 0.6667, 0.1144], ["Ga", 0.3333, 0.1667, 0.1144], ["Ga", 0.5, 0.5, 0.1144], ["Ga", 0.6667, 0.8333, 0.1144], ["Ga", 0.5, 0.0, 0.1144], ["Ga", 0.6667, 0.3333, 0.1144], ["Ga", 0.8333, 0.6667, 0.1144], ["Ga", 0.8333, 0.1667, 0.1144], ["N", 0.1667, 0.6667, 0.1285], ["N", 0.3333, 1.0, 0.1285], ["N", 0.1667, 0.1667, 0.1285], ["N", 0.3333, 0.5, 0.1285], ["N", 0.5, 0.8333, 0.1285], ["N", 0.5, 0.3333, 0.1285], ["N", 0.6667, 0.6667, 0.1285], ["N", 0.8333, 1.0, 0.1285], ["N", 0.6667, 0.1667, 0.1285], ["N", 0.8333, 0.5, 0.1285], ["N", 0.0, 0.8333, 0.1285], ["N", 1.0, 0.3333, 0.1285], ["Ga", 0.1667, 0.6667, 0.1716], ["Ga", 0.3333, 1.0, 0.1716], ["Ga", 0.1667, 0.1667, 0.1716], ["Ga", 0.3333, 0.5, 0.1716], ["Ga", 0.5, 0.8333, 0.1716], ["Ga", 0.5, 0.3333, 0.1716], ["Ga", 0.6667, 0.6667, 0.1716], ["Ga", 0.8333, 1.0, 0.1716], ["Ga", 0.6667, 0.1667, 0.1716], ["Ga", 0.8333, 0.5, 0.1716], ["Ga", 0.0, 0.8333, 0.1716], ["Ga", 1.0, 0.3333, 0.1716], ["N", 0.0, 0.5, 0.1857], ["N", 0.1667, 0.8333, 0.1857], ["N", 0.0, 0.0, 0.1857], ["N", 0.1667, 0.3333, 0.1857], ["N", 0.3333, 0.6667, 0.1857], ["N", 0.3333, 0.1667, 0.1857], ["N", 0.5, 0.5, 0.1857], ["N", 0.6667, 0.8333, 0.1857], ["N", 0.5, 0.0, 0.1857], ["N", 0.6667, 0.3333, 0.1857], ["N", 0.8333, 0.6667, 0.1857], ["N", 0.8333, 0.1667, 0.1857], ["Ga", 0.0, 0.5, 0.2288], ["Ga", 0.1667, 0.8333, 0.2288], ["Ga", 0.0, 0.0, 0.2288], ["Ga", 0.1667, 0.3333, 0.2288], ["Ga", 0.3333, 0.6667, 0.2288], ["Ga", 0.3333, 0.1667, 0.2288], ["Ga", 0.5, 0.5, 0.2288], ["Ga", 0.6667, 0.8333, 0.2288], ["Ga", 0.5, 0.0, 0.2288], ["Ga", 0.6667, 0.3333, 0.2288], ["Ga", 0.8333, 0.6667, 0.2288], ["Ga", 0.8333, 0.1667, 0.2288], ["N", 0.1667, 0.6667, 0.2429], ["N", 0.3333, 1.0, 0.2429], ["N", 0.1667, 0.1667, 0.2429], ["N", 0.3333, 0.5, 0.2429], ["N", 0.5, 0.8333, 0.2429], ["N", 0.5, 0.3333, 0.2429], ["N", 0.6667, 0.6667, 0.2429], ["N", 0.8333, 1.0, 0.2429], ["N", 0.6667, 0.1667, 0.2429], ["N", 0.8333, 0.5, 0.2429], ["N", 0.0, 0.8333, 0.2429], ["N", 1.0, 0.3333, 0.2429], ["H", 0.3333, 1.0, 0.2653], ["H", 0.1667, 0.1667, 0.2653], ["H", 0.3333, 0.5, 0.2653], ["H", 0.5, 0.8333, 0.2653], ["H", 0.6667, 0.6667, 0.2653], ["H", 0.6667, 0.1667, 0.2653], ["H", 0.8333, 0.5, 0.2653], ["H", 0.0, 0.8333, 0.2653], ["H", 1.0, 0.3333, 0.2653], ["O", 0.1938, 0.6886, 0.8868], ["Zr", 0.1656, 0.1582, 0.685], ["Zr", 0.0817, 0.4379, 0.8105], ["Zr", 0.3841, 0.5806, 0.834], ["Zr", 0.9942, 0.665, 0.6807], ["O", 0.5165, 0.0055, 0.661], ["O", 0.1754, 0.3572, 0.9105], ["O", 0.1873, 0.4542, 0.8524], ["O", 0.8268, 0.6611, 0.6565], ["O", 0.7163, 0.5968, 0.8385], ["O", 0.1771, 0.3332, 0.6592], ["Zr", 0.8746, 0.3438, 0.7511], ["O", 0.8445, 0.1507, 0.9602], ["O", 0.8067, 0.9742, 0.7888], ["Zr", 0.3718, 0.2994, 0.7999], ["Mg", 0.294, 0.1213, 0.8689], ["Zr", 0.4579, 0.1186, 0.9242], ["O", 0.3399, 0.8312, 0.7048], ["O", 0.1496, 0.806, 0.7635], ["Zr", 0.368, 0.852, 0.8753], ["O", 0.4778, 0.753, 0.8604], ["O", 0.6446, 0.8276, 0.9607], ["O", 0.5129, 0.5261, 0.6592], ["O", 0.5336, 0.2048, 0.8673], ["O", 0.7789, 0.4214, 0.8615], ["Mg", 0.487, 0.3305, 0.7257], ["O", 0.591, 0.3401, 0.8141], ["O", 0.4777, 0.506, 0.9569], ["O", 0.4209, 0.4144, 0.8413], ["O", 0.8642, 0.3761, 0.7059], ["O", 0.4019, 0.2701, 0.9035], ["Zr", 0.5416, 0.6139, 0.751], ["O", 0.218, 0.0311, 0.7124], ["Zr", 0.9336, 0.7113, 0.7515], ["O", 0.7216, 0.1481, 0.7354], ["O", 0.8828, 0.7287, 0.7084], ["O", 0.4183, 0.1213, 0.7739], ["O", 0.0086, 0.1426, 0.7092], ["O", 0.6753, 0.842, 0.6584], ["O", 0.0859, 0.4876, 0.765], ["Zr", 0.5844, 0.4254, 0.8646], ["O", 0.5132, 0.0151, 0.9576], ["Zr", 0.3429, 0.9914, 0.6847], ["Mg", 0.7936, 0.1245, 0.81], ["Mg", 0.6718, 0.9173, 0.8672], ["O", 0.5444, 0.6842, 0.8003], ["O", 0.8205, 0.4977, 0.7625], ["O", 0.3551, 0.1885, 0.9578], ["Zr", 0.242, 0.6881, 0.7419], ["O", 0.6085, 0.5293, 0.7161], ["O", 0.8184, 0.6822, 0.9571], ["Zr", 0.7356, 0.2377, 0.8811], ["Zr", 0.9976, 0.3202, 0.934], ["O", 0.5049, 0.6813, 0.7064], ["O", 0.763, 0.8961, 0.7113], ["Zr", 0.3251, 0.3405, 0.9334], ["O", 0.5929, 0.0393, 0.7958], ["O", 0.2754, 0.6427, 0.8108], ["O", 0.956, 0.3985, 0.8955], ["O", 0.7924, 0.8695, 0.8465], ["Zr", 0.2198, 0.0133, 0.7572], ["Zr", 0.5096, 0.1243, 0.8218], ["Mg", 0.9887, 0.7391, 0.9336], ["Zr", 0.699, 0.6918, 0.6882], ["O", 0.1506, 0.2978, 0.9622], ["O", 0.4868, 0.4215, 0.765], ["O", 0.312, 0.3312, 0.7112], ["O", 0.0078, 0.5148, 0.6571], ["O", 0.8362, 0.1787, 0.6616], ["O", 0.3455, 0.6587, 0.6577], ["O", 0.8625, 0.1489, 0.9032], ["Zr", 0.3477, 0.5114, 0.6847], ["O", 0.4136, 0.8429, 0.7589], ["O", 0.5035, 0.162, 0.7096], ["O", 0.3128, 0.1369, 0.6582], ["O", 0.1283, 0.1321, 0.8719], ["O", 0.0077, 0.0213, 0.6574], ["O", 0.16, 0.8316, 0.6596], ["Zr", 0.76, 0.7832, 0.8069], ["O", 0.6664, 0.3226, 0.6583], ["O", 0.7214, 0.8526, 0.9067], ["O", 0.1711, 0.4693, 0.7096], ["O", 0.0011, 0.5593, 0.8291], ["Mg", 0.7862, 0.7337, 0.8755], ["O", 0.8443, 0.3289, 0.7973], ["Zr", 0.8028, 0.4961, 0.8095], ["O", 0.9721, 0.2423, 0.8313], ["Mg", 0.6549, 0.6748, 0.9338], ["O", 0.3136, 0.9872, 0.8963], ["O", 0.2216, 0.1957, 0.7659], ["O", 0.3399, 0.5679, 0.7518], ["Mg", 0.4362, 0.8323, 0.8007], ["O", 0.003, 0.4713, 0.9589], ["Mg", 0.8475, 0.0151, 0.6773], ["Zr", 0.6924, 0.2159, 0.6884], ["O", 0.6236, 0.5637, 0.8964], ["O", 0.6621, 0.2474, 0.9216], ["O", 0.0071, 0.9348, 0.7549], ["Mg", 0.4968, 0.8233, 0.6799], ["O", 0.9779, 0.2282, 0.7598], ["O", 0.3765, 0.9195, 0.8353], ["O", 0.7459, 0.744, 0.759], ["O", 0.2435, 0.3922, 0.7975], ["Mg", 0.0151, 0.3662, 0.6811], ["Zr", 0.876, 0.0061, 0.7464], ["Zr", 0.9986, 0.5774, 0.8733], ["O", 0.1447, 0.8379, 0.9585], ["Mg", 0.5375, 0.0468, 0.7546], ["O", 0.3234, 0.1331, 0.8257], ["Zr", 0.695, 0.9877, 0.9308], ["Zr", 0.0618, 0.2559, 0.8699], ["O", 0.8926, 0.706, 0.7975], ["Zr", 0.1877, 0.3573, 0.7495], ["O", 0.5553, 0.9804, 0.9008], ["O", 0.0534, 0.6501, 0.7206], ["O", 0.9361, 0.699, 0.8926], ["O", 0.6899, 0.0957, 0.8491]]}, "definitions": "The barrier for holes is the channel's valence edge less the insulator's, and that for electrons is the insulator's conduction edge less the channel's. By our own rule, the glass's valence edge passes over one filled level for every 20 anions, which in oxides usually puts it 0.2 to 0.7 eV under the highest, and with nitrogen can put it further. Its conduction edge passes over up to as many empty levels that are spread over fewer than ten atoms.", "notes_on_the_results": {"known_limit": "Against 12 measured cases on GaN and SiC, ten of this method's conduction edges were within about 0.8 eV, as often high as low. MgO's was about 3 eV too low, and that of an oxide of Al and Ti 1.5 eV too high. So a change in the barrier for electrons between insulators was no better than predicting none. "}, "run_times": ["r²SCAN and HSE06 on the channel's crystal (4 atoms): 11 s on 16 vCPUs (Intel Xeon).", "melt, quench and vibrations of the glass with PET-MAD, 6 runs (108 atoms): 1,157 to 1,258 s each on 4 vCPUs (Intel Xeon).", "r²SCAN relaxation of the glass in the DFT code, 6 runs (108 atoms): 94 to 515 s each on 16 vCPUs (AMD EPYC, Intel Xeon).", "levels of the glass in the DFT code, once with HSE06 and twice with dielectric-dependent PBE0, 6 runs (108 atoms): 250 to 481 s each on 16 vCPUs (AMD EPYC).", "melt and quench of the insulator on the channel with PET-MAD, 10 runs (285 atoms): 736 to 1,942 s each on 16 vCPUs (AMD EPYC, Intel Xeon).", "r²SCAN relaxation of the stack in the DFT code, 10 runs (375 atoms): 275 to 1,106 s each on 16 vCPUs (AMD EPYC, Intel Xeon)."]}